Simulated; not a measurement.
{"formula": "BaSrZn4", "space_group": "Immm", "property": "vacancy", "of": {"defect": "Ba vacancy", "charge": 0}, "method": {"name": "r²SCAN supercell, relaxed in a fixed cell", "program": "dft", "known_error": "In 25 pure metals the vacancy's energy was 0.3 eV from the measured one on average and up to 1.1 eV off; no alloy or metallic compound was checked, and of magnetic compounds only two oxides, whose O vacancies were 0.3 and 0.9 eV too high."}, "notes": ["It is in a supercell of 48 atoms that repeats every 11.9 Å.", "Its cell was run without spin, so no moment was looked for.", "In the compound the chemical potential of Ba is at most its element's, and wherever it is lower, the vacancy costs less by as much."], "values": {"formation_energy_with_its_atom_put_in_its_element_eV": 2.53, "the_same_with_no_atom_moved_eV": 2.6, "element_as": "bcc Ba (space group Im-3m)", "change_of_net_moment_muB": null}, "structure": {"cell": {"a": 4.556, "b": 7.831, "c": 8.962}, "sites": [["Ba", "2a", 0, 0, 0], ["Sr", "2c", 0.5, 0.5, 0], ["Zn", "8l", 0, 0.334, 0.2449]], "relaxed_in": "r²SCAN", "starting_structure": "a calculated one from the Alexandria database"}, "ground_state": {"method": "r²SCAN", "program": "dft", "energy_above_hull_meV_per_atom": 18, "magnetic_order": "none"}, "notes_on_the_results": {"notes": ["Relaxing moves the nearest atoms: 12 Zn by 0.01 Å inwards on average.", "A learned potential (PET-OMat) gave DFT its first guess. It also pushed the atoms around this vacancy to look for other minima, and the lowest that it reached in that way led DFT to a higher form. Also relaxed: the same site from a pushed guess, 0.09 eV higher (its largest move is Zn's 2.01 Å and its shortest new contact is Zn–Zn at 2.69 Å)."]}, "run_times": {"this_property": ["The learned potential PET-OMat, relaxations of a supercell with a vacancy (47 atoms, 1 defect position): 27 s on 16 vCPUs (AMD EPYC).", "r²SCAN relaxation in a fixed cell, 3 runs (16 k-points): from 23 s (48 atoms, 3 steps) to 43 s (47 atoms, 5 steps) on 16 vCPUs (AMD EPYC), summing to 91 s.", "r²SCAN single point, 4 runs: from 15 s (47 atoms, 16 k-points) to 2.2 min (47 atoms, 5×5×5 k-mesh) on 16 vCPUs (AMD EPYC), summing to 3.7 min.", "r²SCAN single point (6 atoms, 128 k-points): 18 s on 4 vCPUs (AMD EPYC).", "Together these used 92 vCPU-minutes.", "Its runs, timed or not, include those on the perfect crystal, but not any shared ones behind its element's energy."]}}